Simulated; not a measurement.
{"formula": "C22H22N6O4", "space_group": "P-1", "property": "refractive index and optical absorption", "method": {"name": "r²SCAN+rVV10 by independent particles, moved to HSE06's gap, without excitons, local fields, phonons or spin–orbit coupling", "program": "dft", "known_error": "In our tests on three crystals of molecules or rare-gas atoms the refractive index was 6 to 9% too high, partly because their relaxed cells are denser than the measured ones."}, "notes": ["Local fields, which are strong in a molecule or a molecular ion, would lower the index most along its bonds, and can halve the birefringence, though they hardly changed a carbonate's.", "The onsets rest on HSE06's gap, which is too narrow in such crystals, and leave out excitons, which lower a real edge and so take back much of that error, or reverse it. In our two tests, that gap lay 0.3 and 0.4 eV above the measured edge of absorption.", "Coordinates of k are in the reciprocal axes of the conventional cell.", "The remaining notes are on the crystal's structure and ground state.", "In a crystal of molecules, the gap in r²SCAN+rVV10 was typically 35 to 45% narrower than by G₀W₀ in our tests."], "caution": "Some of these results are doubtful; see the notes after them.", "values": {"refractive_index_at_long_wavelengths": 1.77, "electronic_permittivity": 3.13, "refractive_index_at_589_nm": 1.82, "refractive_index_at_589_nm_by_polarisation": {"at 43° from a": 1.71, "at 32° from c": 1.77, "at 39° from b": 1.96}, "birefringence_at_long_wavelengths": 0.222, "birefringence_at_589_nm": 0.244, "abbe_number": 21, "onset_of_direct_absorption_at_1_per_μm_eV": 3.62, "onset_above_band_gap_eV": 0.03, "onset_of_direct_absorption_at_10_per_μm_eV": 4.21, "direct_absorption_at_589_nm_per_μm": 0, "efficiency_of_an_ideal_solar_cell_0.5_μm_thick_by_direct_absorption_percent": 0.7}, "structure": {"cell": {"a": 4.73, "b": 9.088, "c": 11.92, "alpha": 69.67, "beta": 89.08, "gamma": 84.44}, "sites": [["C", "2i", 0.0165, 0.3882, 0.2172], ["C", "2i", 0.021, 0.0842, 0.961], ["C", "2i", 0.0806, 0.1243, 0.356], ["C", "2i", 0.0916, 0.547, 0.4557], ["C", "2i", 0.1146, 0.9155, 0.7111], ["C", "2i", 0.1451, 0.2799, 0.3214], ["C", "2i", 0.1736, 0.6622, 0.846], ["C", "2i", 0.2502, 0.1579, 0.0031], ["C", "2i", 0.2957, 0.7422, 0.3368], ["C", "2i", 0.3483, 0.325, 0.3969], ["C", "2i", 0.4168, 0.611, 0.3166], ["H", "2i", 0.0559, 0.5114, 0.1853], ["H", "2i", 0.0729, 0.0921, 0.8695], ["H", "2i", 0.1747, 0.8375, 0.0481], ["H", "2i", 0.1774, 0.035, 0.4356], ["H", "2i", 0.1721, 0.0357, 0.6844], ["H", "2i", 0.2788, 0.5806, 0.927], ["H", "2i", 0.3411, 0.2465, 0.4894], ["H", "2i", 0.3386, 0.8628, 0.2914], ["H", "2i", 0.4247, 0.4037, 0.7457], ["H", "2i", 0.4347, 0.6862, 0.6341], ["H", "2i", 0.5288, 0.1272, 0.1295], ["O", "2i", 0.3092, 0.2919, 0.9481], ["O", "2i", 0.38, 0.067, 0.1039], ["N", "2i", 0.0955, 0.7023, 0.4233], ["N", "2i", 0.2408, 0.8108, 0.8101], ["N", "2i", 0.2881, 0.4864, 0.3929]], "relaxed_in": "r²SCAN+rVV10", "starting_structure": "a measured one from the Crystallography Open Database"}, "ground_state": {"method": "r²SCAN+rVV10", "program": "dft", "energy_above_hull_meV_per_atom": 195, "magnetic_order": "none"}, "notes_on_the_results": {"notes": ["Every transition is moved up by 0.78 eV, which makes the least direct gap 3.59 eV, as in HSE06. That is also its band gap.", "The transition across r²SCAN+rVV10's least direct gap, at the zone-boundary point k = (0.5, 0, 0), is forbidden or nearly so: its Kane energy 2|p|²/m is under 0.01 eV. The first transition at that point whose mean Kane energy is 1 eV or more lies 0.65 eV higher.", "Some polarisation reaches 1 per μm at 3.60 eV, but from 4.73 to 5.08 eV none does, and only at 5.27 eV do they all. The first polarisation lies at 5° from c and the last at 38° from a, 54° apart. In between, the strongest absorption falls back to 0.52 per μm, at 4.96 eV.", "Up to 11 eV, the mean ε₂, smoothed by 0.1 eV, has 5 peaks, of which the lowest in energy and the most prominent are 2.6 at 4.3 eV, 3.4 at 5.8 eV, 1.8 at 8.1 eV and 1.6 at 9.2 eV.", "A weaker band lies below the main absorption, and the onset at 1 per μm may be either's.", "The remaining notes are on the crystal's structure and ground state.", "Its volume ends 7% smaller than in the measured structure from which it began. The calculation leaves out thermal and zero-point expansion."]}, "run_times": {"this_property": ["HSE06 single point with band energies (54 atoms, 30 k-points, bands at 7 k-points): 48 s on 32 vCPUs (Intel Xeon).", "r²SCAN+rVV10 single point with independent-particle optics (54 atoms, 36 k-points, 18-point k-mesh for the optics, 204 bands, k·p interpolation between the k-points): 32 s on 16 vCPUs (Intel Xeon).", "r²SCAN+rVV10 single point with independent-particle optics (54 atoms, 36 k-points, 1 k-point for the optics, 74 empty bands): 36 s on 16 vCPUs (Intel Xeon).", "Together these used 44 vCPU-minutes."]}}